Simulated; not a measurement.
{"formula": "BaPdCu", "space_group": "P-6m2", "property": "relaxed structure and formation energy", "method": {"name": "r²SCAN", "program": "dft", "known_error": "On alloys and other crystals with few anions or none in our tests, it missed measured formation enthalpies by 0.05 eV per atom and volumes by 1.5% on average. Its competing phases and elements may have used any of our builds. Put on one zero, their energies agreed within 0.13 meV per atom in nine of ten, but about one magnetic run in fifty ended in another state."}, "notes": ["A learned potential took the relaxation's first steps, and DFT finished it. No distortion of lower symmetry was looked for, except any that an order of spins or orbitals brings, so the crystal may be unstable against one.", "The hull is built from a list of measured and predicted phases of these elements, in the same method. Most of those were relaxed by a learned potential and then loosely by DFT, which in a few left the potential's cell as it was.", "In our tests the cohesive energies of 22 transition metals missed by 0.4 eV per atom on average, and a compound carries its elements' errors in proportion.", "The states at the Fermi level are averaged over about 0.1 eV.", "The formation energy is relative to bcc Ba, fcc Pd (ferromagnetic in r²SCAN, unlike the real metal; the moments lower that metal by about 10 meV per Pd atom) and fcc Cu.", "Our list of phases has no other structure of this formula, so none was compared."], "values": {"formation_energy_eV_per_atom": -0.328, "energy_above_hull_meV_per_atom": 65, "cohesive_energy_eV_per_atom": 3.67, "band_gap_eV": 0.0, "states_at_fermi_level_per_eV_per_atom": 0.36, "unenhanced_sommerfeld_coefficient_mJ_per_K2_per_mol_of_atoms": 0.85, "density_g_per_cm3": 6.79, "volume_Å3_per_atom": 25.06, "magnetic_order": "none", "dimensions_of_bonding": 3, "is_polar": false, "nearest_neighbours_Å": {"Pd–Cu": 2.54, "Ba–Pd": 3.39}, "neighbours": {"Ba": "6 Pd at 3.39 Å and 6 Cu at 3.39 Å", "Pd": "3 Cu at 2.54 Å and 6 Ba at 3.39 Å", "Cu": "3 Pd at 2.54 Å and 6 Ba at 3.39 Å"}, "lowest_mixture_of_other_formulas": [{"formula": "BaPd", "space_group": "P6_3/mmc", "share_of_atoms": 0.667, "formation_energy_eV_per_atom": -0.589, "structure_is_from": "the Materials Project"}, {"formula": "Cu", "share_of_atoms": 0.333}], "energy_above_that_mixture_meV_per_atom": 65}, "structure": {"cell": {"a": 4.398, "c": 4.489}, "sites": [["Ba", "1a", 0, 0, 0], ["Pd", "1d", "1/3", "2/3", 0.5], ["Cu", "1f", "2/3", "1/3", 0.5]], "relaxed_in": "r²SCAN", "before_relaxation": {"source": "a calculated one from the Alexandria database", "space_group": "P-6m2", "cell": {"a": 4.449, "c": 4.553}, "sites": [["Ba", "1a", 0, 0, 0], ["Pd", "1d", "1/3", "2/3", 0.5], ["Cu", "1f", "2/3", "1/3", 0.5]]}}, "notes_on_the_results": {"notes": ["No lower state came from starting with parallel spins."]}, "run_times": {"relaxation_and_ground_state": ["The learned potential PET-MAD, first guess at the structure, which DFT may not use (3 atoms): 11 s on 4 vCPUs (AMD EPYC).", "r²SCAN single point, 4 runs (3 atoms): from 6 s (135 k-points, spin-polarised) to 18 s (8×8×8 k-mesh, spin-polarised, light settings) on 4 vCPUs (AMD EPYC), summing to 40 s.", "r²SCAN relaxation (3 atoms, 9×9×9 k-mesh, 5 steps): 12 s on 4 vCPUs (AMD EPYC).", "r²SCAN relaxation (3 atoms, 15×15×15 k-mesh, 6 steps): 13 s on 16 vCPUs (AMD EPYC).", "r²SCAN single point with band energies (3 atoms, 9×9×9 k-mesh, bands at 236 k-points): 10 s on 4 vCPUs (AMD EPYC).", "Together these used 8.3 vCPU-minutes."]}}